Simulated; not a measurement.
{"formula": "Na3SmBr6", "space_group": "R-3", "property": "lattice thermal conductivity", "of": {"temperature_K": 300}, "method": {"name": "the phonons' Boltzmann equation with three-phonon, four-phonon and isotope scattering, and wave-like tunnelling between branches, on forces from r²SCAN+rVV10", "program": "Our DFT code, phono3py 4.13 and FourPhonon 1.3, with our own scripts for the force constants", "known_error": "In our test of r²SCAN near 300 K on 7 crystals with such strongly damped phonons, it was typically a factor of 1.4 from the measured value, and mostly too low."}, "notes": ["The crystal is taken as perfectly ordered, and any mixing of its elements on one kind of site, as in a solid solution, would usually lower the conductivity, and greatly if their masses differ widely.", "The conductivity is a mean over directions, for the perfect lattice as it is at 0 K, whether or not that survives to this temperature.", "The force constants were fitted to the forces in 142 randomly displaced supercells, with Born charges found by perturbation theory in our DFT code with r²SCAN.", "The strongest bonds set the cubic forces' share, which says little of a loosely held atom.", "The carriers' medians are weighted by the heat that each mode carries, and that of the free path needn't be the product of the other two. These medians follow whichever modes still carry the heat, so more scattering can raise them.", "Branches are counted from the lowest at each wavevector.", "The phonons' mesh has 1,089 wavevectors, and a listed mode's share of the heat is that of all its equivalent wavevectors together. The modes nearest Γ also stand for the longer waves that the mesh misses, so their shares, and those of the lowest frequencies, depend on the mesh. The four-phonon rates are sampled at random, so the lifetime and share of a mode that is scattered mostly that way can be far off.", "Tunnelling between branches is in the conductivity, and is left out of the shares of the heat and of the medians.", "The 4f levels of Sm, which scatter phonons and hold heat in a real crystal, are left out.", "Wavevectors q are in the reciprocal axes of the conventional cell.", "Our tests of these vibrations against measurement had no crystal with a partly filled 4f shell in the core.", "The remaining notes are on the crystal's structure and ground state.", "Sm is calculated as trivalent, with its 4f electrons held in the core, so their moment and levels are left out. Its PAW file is pslibrary's, regenerated with an added f projector that was set by agreement with VASP.", "Sm's empty 4f level may really lie below the conduction band, and narrow the gap.", "The gap in r²SCAN+rVV10 is usually too narrow, unless a real 4f level lies inside it."], "caution": "Some of these results are doubtful; see the notes after them.", "structure": {"cell": {"a": 7.297, "c": 20.157}, "sites": [["Na", "3a", 0, 0, 0], ["Na", "6c", 0, 0, 0.3116], ["Sm", "3b", 0, 0, 0.5], ["Br", "18f", 0.0137, 0.3646, 0.252]], "relaxed_in": "r²SCAN+rVV10", "starting_structure": "a calculated one from the Open Quantum Materials Database"}, "values": {"conductivity_W_per_m_K": 0.61, "conductivity_by_axis_W_per_m_K": {"a": 0.51, "b": 0.51, "c": 0.79}, "isotopically_pure_conductivity_W_per_m_K": 0.61, "conductivity_in_100_nm_grains_W_per_m_K": 0.53, "conductivity_by_axis_within_one_100_nm_grain_W_per_m_K": {"a": 0.45, "b": 0.45, "c": 0.68}, "frequency_below_which_heat_is_carried_in_100_nm_grains_cm-1": {"50%": 28, "90%": 67}, "percent_of_heat_by_the_lowest_three_branches_in_100_nm_grains": 75, "lattice_thermal_diffusivity_mm2_per_s": 0.47, "isochoric_heat_capacity_MJ_per_m3_K": 1.3, "heat_carriers": {"median_free_path_nm": 10, "median_speed_km_per_s": 1.3, "median_lifetime_ps": 6.9, "percent_of_heat_capacity_that_carries_half_the_heat": 1.0}, "frequency_below_which_heat_is_carried_cm-1": {"50%": 25, "90%": 62}, "percent_of_heat_by_frequency_cm-1": {"0 to 10": 9, "10 to 20": 28, "20 to 30": 25, "30 to 40": 17, "40 to 50": 6, "50 to 60": 5, "60 to 70": 4, "70 to 80": 2, "80 to 90": 1, "over 90": 4}, "percent_of_heat_by_branch": {"1": 29, "2": 21, "3": 30, "4": 2, "5": 2, "6": 2, "7 to 30": 14}, "modes_that_carry_the_most_heat": [{"branch": 3, "at": "q = (1/11, 0, 0)", "equivalent_wavevectors": 6, "frequency_cm-1": 12, "speed_km_per_s": 2.5, "lifetime_ps": 30, "percent_of_heat": 5.3}, {"branch": 3, "at": "q = (0, 0, 1/3)", "equivalent_wavevectors": 2, "frequency_cm-1": 17, "speed_km_per_s": 3.1, "lifetime_ps": 37, "percent_of_heat": 4.4}, {"branch": 1, "at": "q = (1/11, 0, 0)", "equivalent_wavevectors": 6, "frequency_cm-1": 7, "speed_km_per_s": 1.4, "lifetime_ps": 66, "percent_of_heat": 3.7}, {"branch": 3, "at": "q = (1/11, 0, 1/3)", "equivalent_wavevectors": 6, "frequency_cm-1": 22, "speed_km_per_s": 2.8, "lifetime_ps": 12, "percent_of_heat": 2.6}, {"branch": 3, "at": "q = (0, 1/11, 1/3)", "equivalent_wavevectors": 6, "frequency_cm-1": 22, "speed_km_per_s": 2.9, "lifetime_ps": 10, "percent_of_heat": 2.3}, {"branch": 1, "at": "q = (1/11, 0, 1/3)", "equivalent_wavevectors": 6, "frequency_cm-1": 10, "speed_km_per_s": 1.4, "lifetime_ps": 43, "percent_of_heat": 2.2}, {"branch": 2, "at": "q = (1/11, 0, 0)", "equivalent_wavevectors": 6, "frequency_cm-1": 8, "speed_km_per_s": 1.7, "lifetime_ps": 22, "percent_of_heat": 1.9}, {"branch": 1, "at": "q = (0, 1/11, 1/3)", "equivalent_wavevectors": 6, "frequency_cm-1": 10, "speed_km_per_s": 1.4, "lifetime_ps": 31, "percent_of_heat": 1.8}], "heat_capacity_weighted_anharmonic_linewidth_percent_of_frequency": 7.8, "cubic_forces_at_classical_thermal_displacements_percent_of_harmonic": 29, "four_phonon_percent_of_heat_carrying_phonons_scattering": 19, "tunnelling_percent_of_conductivity": 28}, "ground_state": {"method": "r²SCAN+rVV10", "program": "our DFT code", "energy_above_hull_meV_per_atom": 38, "magnetic_order_without_4f_moments": "none"}, "notes_on_the_results": {"notes": ["The conductivity would be 20% higher without four-phonon scattering, and unchanged in the relaxation-time approximation.", "Our own correction for the longest sound waves, which phono3py's mesh samples poorly, gives 9% of the conductivity.", "The grains' walls are taken to scatter every phonon. The conductivity in grains includes 0.17 W/(m K) of tunnelling, which was calculated again with the walls' scattering added to the modes' widths. The values by axis within one grain include tunnelling.", "Tunnelling isn't calculated again for the mean values without four-phonon scattering and with one isotope of each element, but is held at 0.17 W/(m K).", "By the fitted force constants, the lowest optical mode at Γ is 52 cm⁻¹, with 99% of its kinetic energy on Br; and the lowest mode of the waves that double the cell, at q = (0, 1/2, 1), is 25 cm⁻¹, with 58% of its kinetic energy on Br, 32% on Sm and 10% on Na. Under 40 cm⁻¹ the fit can be off by tens of cm⁻¹, and can hide a weak instability. A mode can be low because its atoms are heavy, so these shares needn't show which atom is held most loosely.", "At 300 K its phonons are strongly damped. Heat then also shifts their frequencies, which is left out, and can change the value by a third or more.", "A separate calculation of its harmonic spectrum, by frozen waves, found no imaginary mode at its own wavevectors.", "The remaining notes are on the crystal's structure and ground state.", "Another structure of this formula, one built by analogy with a form of Na₃GdBr₆, in space group R3, lies 13 meV per atom below the crystal."]}, "run_times": {"this_property": ["Drawing of randomly displaced supercells: 1 s on 4 vCPUs (Intel Xeon).", "Our DFT code, r²SCAN+rVV10 single point, 98 runs: from 12 s (30 atoms, 4 k-points) to 25 s (50 atoms, 2 k-points) on 4 vCPUs (AMD EPYC), summing to 30 min.", "Our DFT code, r²SCAN+rVV10 single point, 48 runs: from 6 s (40 atoms, 4 k-points) to 14 s (50 atoms, 2×2×2 k-mesh) on 16 vCPUs (AMD EPYC), summing to 7.5 min.", "Our DFT code, r²SCAN DFPT permittivity and Born charges with their ground state (10 atoms, 50 k-points, 72-point k-mesh for the field's response in a reduced basis, 256-point k-mesh for the sum of the electric susceptibility): 1.9 min on 16 vCPUs (AMD EPYC).", "phono3py and FourPhonon, phonon Boltzmann transport with three-phonon scattering and randomly sampled four-phonon processes, after a fit of force constants to given forces (10 atoms, 1,089 three-phonon q-points): 4.3 min on 16 vCPUs (AMD EPYC).", "Together these used 5.6 vCPU-hours."]}}